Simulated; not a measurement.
{"formula": "RuCuZn4", "space_group": "Cmmm", "property": "plasma frequency and Fermi velocity", "method": {"name": "r²SCAN", "program": "The DFT code and BoltzTraP2 26.3.1", "known_error": "In our tests on 28 metals, its plasma frequencies missed the measured ones by 13% in the median and were mostly too high, most of all in the magnets Fe and FeSn, at 1.7 and 2.6 times the measured."}, "notes": ["BoltzTraP2 interpolated the bands from 856 irreducible k-points. The sums over the Fermi surface are at 300 K, without spin–orbit coupling. The plasma frequency is Drude's, unscreened. All electrons are taken to have one mean free path λ, which isn't calculated. Correlations that make electrons heavier are left out."], "values": {"plasma_frequency_eV": 4.66, "rms_fermi_velocity_1e5_m_per_s": 6.22, "resistivity_times_mean_free_path_1e-16_ohm_m2": 15.3, "lowest_plasma_frequency_eV": 3.75, "highest_plasma_frequency_eV": 5.91, "resistivity_times_mean_free_path_along_best_axis_1e-16_ohm_m2": 10.2, "resistivity_times_mean_free_path_along_worst_axis_1e-16_ohm_m2": 21.8}, "structure": {"cell": {"a": 5.39, "b": 8.547, "c": 4.207}, "sites": [["Ru", "2a", 0, 0, 0], ["Cu", "2b", 0.5, 0, 0], ["Zn", "4e", 0.25, 0.25, 0], ["Zn", "4h", 0.2485, 0, 0.5]], "relaxed_in": "r²SCAN", "starting_structure": "a calculated one from the Alexandria database"}, "ground_state": {"method": "r²SCAN", "program": "dft", "energy_above_hull_meV_per_atom": 106, "magnetic_order": "none"}, "notes_on_the_results": {"notes": ["The plasma frequency is 5.91 eV along c, 4.02 along b and 3.75 along a, with a root mean square of 4.66. On their own k-mesh, these sums have 0.35 states per eV and atom at the Fermi level.", "The resistivity times λ is 10.2 × 10⁻¹⁶ Ω m² along c, 19.4 along b and 21.8 along a, with a harmonic mean of 15.3."]}, "run_times": {"this_property": ["r²SCAN single point with band energies (6 atoms, 504 k-points, bands at 135 k-points): 25 s on 4 vCPUs (Intel Xeon).", "r²SCAN single point with band energies, 4 runs (6 atoms, 504 k-points): from 9 s to 13 s (both of those: bands at 320 k-points) on 16 vCPUs, summing to 44 s.", "BoltzTraP2, band interpolation and Boltzmann transport, 3 runs (6 atoms): from 5 s (3 bands, 135 irreducible k-points) to 7 s (4 bands, 856 irreducible k-points) on 4 vCPUs (AMD EPYC), summing to 18 s.", "Together these used 15 vCPU-minutes."]}}